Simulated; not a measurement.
{"formula": "YCuSnSe2S", "space_group": "Cmcm", "property": "elastic stiffness", "method": {"name": "r²SCAN, from the stresses under small strains with the atoms relaxed, at 0 K", "program": "dft", "known_error": "In our tests of r²SCAN on semiconductors and insulators without moments, the bulk modulus was typically 6% from the measured one (167 crystals), and the shear modulus 4%, mostly too high (57)."}, "notes": ["The values leave out spin–orbit coupling.", "The remaining notes are on the crystal's structure and ground state.", "r²SCAN puts Cu's and Ag's filled d levels too high, so such a compound's gap is typically 0.6 to 1.1 eV too narrow, and can close."], "caution": "Some of these results are doubtful; see the notes after them.", "values": {"bulk_modulus_GPa": null, "shear_modulus_GPa": null, "young_modulus_GPa": null, "poisson_ratio": null, "elastically_stable": null, "elastic_constants_GPa": null, "density_g_per_cm3": 5.65}, "structure": {"cell": {"a": 3.982, "b": 13.291, "c": 10.252}, "sites": [["Y", "4a", 0, 0, 0], ["Cu", "4c", 0, 0.4762, 0.25], ["Sn", "4c", 0, 0.7471, 0.25], ["Se", "8f", 0, 0.3556, 0.0689], ["S", "4c", 0, 0.0743, 0.25]], "relaxed_in": "r²SCAN", "starting_structure": "a calculated one from the Open Quantum Materials Database"}, "ground_state": {"method": "r²SCAN", "program": "dft", "energy_above_hull_meV_per_atom": 67, "magnetic_order": "none"}, "notes_on_the_results": {"notes": ["A strain of about 1% moves atoms by up to 0.57 Å, and that cell ends about 14 meV per atom below the relaxed crystal. So the crystal is unstable, or only a small barrier keeps it from a lower structure, and there are no reliable elastic constants. Atoms of the site Sn move furthest, one of them roughly along a, under the strain ε₃ = +1%, ε₆ = −1.5% (x along a and y in the plane of a and b).", "A linear fit to the stresses all the same gives, in GPa, C₁₁ = 119, C₁₂ = 44.9, C₁₃ = 22.9, C₂₂ = 86.0, C₂₃ = 35.5, C₃₃ = 105, C₄₄ = 1.9, C₅₅ = 32.1, C₆₆ = 32.9 (atoms relaxed under strains of about 1%, x along a and y in the plane of a and b). Hill's mean of those gives a bulk modulus of 57.3 GPa and a shear modulus of 17.4 GPa. These numbers may be far off, and don't count as results.", "That fit includes the lower structure's stress, so its numbers aren't this crystal's."]}, "run_times": {"this_property": ["r²SCAN relaxation in a fixed cell for the elastic constants, 6 runs (12 atoms, 80 k-points): from 15 s (5 steps) to 34 s (9 steps) on 16 vCPUs (AMD EPYC), summing to 2.6 min."]}}